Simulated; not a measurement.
{"formula": "Tl3Zn2VF9", "space_group": "P-3m1", "property": "effective masses", "method": {"name": "r²SCAN+U without spin–orbit coupling or phonons, as the bare bands' conductivity masses, averaged over each edge's carriers at 300 K", "program": "The DFT code and BoltzTraP2 26.3.1"}, "notes": ["A carrier's mass is the harmonic mean over directions.", "The distance to the next band is the least at one k-point, among the states within 0.1 eV of the edge.", "A density-of-states mass is that of one band with both spins which would hold as many carriers.", "Spin–orbit coupling on its heavy atoms can change the masses markedly.", "The moments are held in their order, which a real crystal may have lost at 300 K. Another order, even of nearly the same energy, can halve or double a heavy mass.", "Values are capped at 50 mₑ. A heavier mass is only rough, and the interpolation's noise can make it far too light.", "These masses can depend strongly on the U, and with the same U two codes differed by a quarter in one of our tests. Real carriers in such a crystal may hop as small polarons, which are left out.", "The remaining notes are on the crystal's structure and ground state.", "In our tests on five chlorides and bromides, the gap in r²SCAN with a U was up to 1.5 eV too narrow. We have tested no fluoride, whose gap may be several eV too narrow.", "With spin–orbit coupling a gap in r²SCAN+U is usually too narrow, so it needn't be nearer the real one than the gap without.", "r²SCAN+U can choose the wrong magnetic order, or give one to a crystal that really has none."], "caution": "Some of these results are doubtful; see the notes after them.", "structure": {"cell": {"a": 5.86, "c": 7.18}, "sites": [["Tl", "1a", 0, 0, 0], ["Tl", "2d", "1/3", "2/3", 0.3327], ["Zn", "2d", "1/3", "2/3", 0.8361], ["V", "1b", 0, 0, 0.5], ["F", "3e", 0.5, 0, 0], ["F", "6i", 0.1692, 0.8308, 0.6704]], "relaxed_in": "r²SCAN+U (U = 1 eV on V)", "starting_structure": "a calculated one from the Alexandria database"}, "values": {"electron_mass_mₑ": 0.49, "electron_masses_by_direction_mₑ": {"in the ab plane": 0.5, "along c": 0.48}, "electron_density_of_states_mass_mₑ": 0.7, "effective_density_of_conduction_states_at_300_K_per_cm3": 1.5e+19, "conduction_bottom_at": "L", "distance_to_the_next_conduction_band_of_its_spin_eV": 1.12, "distance_to_the_conduction_bottom_of_the_other_spin_eV": 0.09, "hole_mass_mₑ": "over 50", "hole_masses_by_direction_mₑ": {"in the ab plane": "over 50", "along c": "over 50"}, "hole_density_of_states_mass_mₑ": 35, "effective_density_of_valence_states_at_300_K_per_cm3": 5.1e+21, "valence_top_at": "M", "distance_to_the_next_valence_band_of_its_spin_eV": 0.0, "distance_to_the_valence_top_of_the_other_spin_eV": 2.7}, "ground_state": {"method": "r²SCAN+U", "program": "dft", "energy_above_hull_meV_per_atom": 1, "magnetic_order": "ferromagnetic", "kind_of_order_is_decided_in_this_method": false}, "notes_on_the_results": {"notes": ["The valence band comes within 0.02 eV of its top at L too.", "Holes, whose edge lies at M: 91 mₑ in the ab plane and 1100 along c, with a harmonic mean of 130. Their band comes within 0.02 eV of that edge at L, where the gap counts as direct. Their density-of-states mass, that of one band with both spins which would hold as many carriers as all their valleys do, is 34.7 mₑ. At the edge's own wavevector, the next band of its spin lies 0.01 eV lower. Among the states within 0.1 eV of the edge, that vertical distance falls to zero. The other spin's edge lies about 2.70 eV lower.", "The remaining notes are on the crystal's structure and ground state.", "The magnetic order is undecided, since the lowest states are too close to rank with confidence."], "on_the_method": {"known_error": "We have no test on magnets or on bands as narrow as its holes', whose masses depend strongly on the functional and the U, and whose real carriers often hop as small polarons."}}, "run_times": {"this_property": ["r²SCAN+U single point with band energies, 6 runs (15 atoms, 288 k-points, spin-polarised): from 10 s (bands at 183 k-points) to 46 s (bands at 320 k-points) on 16 vCPUs, summing to 2.5 min.", "BoltzTraP2, band interpolation and Boltzmann transport (15 atoms, 5 bands, 525 irreducible k-points): 13 s on 4 vCPUs (Intel Xeon).", "Together these used 41 vCPU-minutes."]}}